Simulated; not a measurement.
{"material": "amorphous Al₇₅B₂₅ oxide", "family": "silicate glasses and oxynitrides", "design": {"base": "Al", "second": "B", "second_percent": 25, "third": null, "third_percent": 0, "fourth": null, "fourth_percent": 0, "nitrogen": 0}, "nominal_atomic_percent": {"Al": 30.0, "B": 10.0, "O": 60.0}, "method": "One cell of this glass, which learned potentials quenched from the melt and DFT then relaxed. One cell's values scatter about the glass's. Springs kept the hot anions from pairing. So fast a quench leaves more disorder than a real glass has, and the composition may really crystallise or unmix. VASP then calculated the cells in r²SCAN+rVV10 at one k-point, without spin. A cell counts as relaxed if no force is over 0.15 eV/Å. A learned potential proposes how the ions follow a strain or a field, and directions in which it slides are pinned. That can leave one cell's modulus a fifth too high. The moduli are Voigt's averages, an upper bound. Neighbours are counted within 1.32 times the cation's usual distance to its three nearest anions, and their means are over the cations. The mean bond length averages each kind of bond's median. The formation energy is from the elements' crystals and molecules, whose runs had their own cutoff and k-meshes, with no correction. The electrons' responses are plain r²SCAN's. The spectrum is of independent electrons on a finer mesh, with the empty bands raised by HSE06's shift. Tauc's line is fitted where α is 30,000 to 200,000 per cm, and no gap is given where it ends well below the cells' lowest transitions. The index is at 633 nm, from ε∞ in a finite field, with that spectrum's dispersion.", "check_against_measurements": {"summary": "Against measurements on dense films and bulk glasses of oxides and oxynitrides, this method's mean error, and its root-mean-square error in a change, were: density 1% low and 5% (45 cases); Young's modulus 18% low and 21% (29 cases); index 1% high and 3% (34 cases); dielectric constant κ 3% low and 37% (76 cases); Tauc gap 13% low and 23% (31 cases, and 1 with no value). Over amorphous materials of all sorts, they were 1% high and 2% for 50 bond lengths, and 1% high and 13% for 53 coordination numbers. No formation energy or thermal conductivity was compared.", "properties": {"density": {"bar": "met", "least_change_taken_as_resolved": "12%"}, "Young's modulus": {"bar": "missed, with an error in a change of 21% (23% among films), against a bar of 11% and 64% for predicting no change", "least_change_taken_as_resolved": "26%"}, "refractive index": {"bar": "missed, with an error in a change of 4.1% among films, against a bar of 3.5% and 19% for predicting no change", "least_change_taken_as_resolved": "7%"}, "dielectric constant κ": {"bar": "missed, with an error in a change of 37% (45% among films), against a bar of 15% and 90% for predicting no change", "least_change_taken_as_resolved": "57%"}, "Tauc gap": {"bar": "missed, with an error in a change of 23%, against a bar of 9% and 39% for predicting no change", "least_change_taken_as_resolved": "26%"}, "mean bond length": {"bar": "missed, with an error in a change of 2.7% among films, against a bar of 2% and 22% for predicting no change", "least_change_taken_as_resolved": "4%"}, "mean coordination number": {"bar": "missed, with an error in a change of 13% (15% among films), against a bar of 10% and 69% for predicting no change", "least_change_taken_as_resolved": "17%"}}}, "atoms_in_the_cell": {"Al": 30, "B": 10, "O": 60}, "density_g_per_cm3": 2.999, "youngs_modulus_gpa": 149.485, "mean_coordination": 4.3, "mean_bond_length_angstrom": 1.74, "formation_energy_ev_per_atom": -3.039, "static_dielectric_constant": 7.755, "refractive_index": 1.655, "tauc_gap_ev": 5.945, "bulk_modulus_gpa": 98.388, "shear_modulus_gpa": 59.949, "electronic_dielectric_constant": 2.701, "hse06_gap_between_levels_at_gamma_ev": 5.699, "failures": [], "structure_from_the_learned_potential": {"cubic_cell_side_angstrom": 10.14, "positions_angstrom": {"Al": [[8.384, 9.929, 7.198], [4.349, 3.132, 1.366], [2.929, 6.507, 7.322], [0.739, 3.918, 3.25], [2.994, 8.684, 4.791], [3.46, 0.455, 1.84], [9.67, 4.988, 6.159], [5.858, 9.484, 2.947], [5.839, 4.628, 3.413], [4.671, 2.34, 7.121], [3.142, 5.562, 4.297], [4.668, 4.213, 9.029], [8.807, 5.824, 3.585], [8.854, 8.53, 2.11], [9.328, 2.688, 7.618], [8.249, 7.192, 6.594], [8.38, 6.549, 9.713], [5.341, 10.111, 6.071], [6.45, 1.454, 0.542], [5.393, 7.225, 5.403], [2.155, 2.039, 9.497], [3.152, 8.879, 9.253], [6.497, 6.597, 1.471], [6.828, 4.7, 6.44], [3.68, 7.941, 2.113], [2.204, 3.836, 6.996], [0.312, 7.731, 8.108], [8.536, 1.119, 3.043], [5.592, 7.075, 8.491], [9.97, 8.722, 4.714]], "B": [[3.88, 5.61, 1.08], [6.549, 2.378, 4.848], [2.812, 1.34, 5.377], [9.141, 1.846, 0.26], [0.82, 1.11, 3.594], [0.971, 5.38, 9.298], [0.644, 0.354, 1.356], [9.67, 4.655, 0.755], [5.79, 9.953, 8.447], [0.964, 0.415, 8.291]], "O": [[8.644, 8.758, 5.882], [3.611, 4.456, 0.385], [5.517, 7.974, 2.074], [0.216, 6.54, 9.48], [1.834, 5.25, 8.269], [3.003, 7.218, 3.645], [7.258, 1.72, 3.964], [5.794, 8.879, 4.775], [6.498, 6.352, 9.766], [9.87, 0.156, 3.856], [4.286, 5.922, 8.364], [9.836, 4.817, 2.097], [0.7, 4.306, 10.123], [7.651, 9.654, 2.717], [5.336, 0.717, 1.79], [2.136, 7.855, 8.225], [3.873, 7.693, 6.161], [10.037, 6.634, 6.73], [5.581, 3.832, 7.484], [8.469, 7.694, 8.319], [2.398, 4.362, 3.289], [7.238, 5.569, 2.804], [7.999, 5.945, 5.323], [1.58, 0.542, 2.376], [0.025, 9.594, 8.028], [0.377, 1.478, 0.533], [0.506, 3.623, 6.717], [6.604, 3.761, 4.932], [3.555, 0.186, 5.564], [3.813, 9.494, 3.225], [4.982, 5.73, 4.556], [5.577, 2.953, 0.049], [5.726, 1.7, 5.725], [8.108, 7.398, 1.092], [6.599, 0.259, 9.457], [3.173, 6.711, 0.94], [3.177, 9.174, 0.832], [6.597, 9.504, 7.272], [4.891, 8.677, 8.795], [3.187, 2.485, 6.069], [5.034, 5.524, 1.843], [10.063, 9.4, 1.199], [0.822, 1.769, 8.184], [8.354, 4.259, 7.191], [10.014, 4.838, 4.463], [9.42, 7.535, 3.477], [4.812, 0.711, 7.808], [1.38, 8.688, 5.348], [1.726, 1.425, 4.607], [3.288, 3.053, 8.399], [8.746, 2.376, 9.283], [6.387, 6.674, 6.879], [3.115, 1.932, 0.86], [8.53, 4.89, 0.128], [2.713, 5.264, 6.011], [8.187, 1.627, 1.272], [5.003, 3.192, 2.933], [0.031, 2.267, 3.159], [2.197, 0.229, 8.921], [8.579, 1.404, 6.747]]}}, "structure_relaxed_by_dft": {"cubic_cell_side_angstrom": 10.13, "positions_angstrom": {"Al": [[8.378, 9.938, 7.163], [4.358, 3.108, 1.369], [2.933, 6.506, 7.318], [0.742, 3.916, 3.247], [2.995, 8.677, 4.791], [3.457, 0.456, 1.839], [9.653, 4.991, 6.15], [5.852, 9.482, 2.939], [5.833, 4.628, 3.411], [4.661, 2.334, 7.123], [3.141, 5.559, 4.296], [4.661, 4.209, 9.025], [8.809, 5.822, 3.573], [8.851, 8.528, 2.093], [9.311, 2.693, 7.596], [8.24, 7.185, 6.591], [8.371, 6.528, 9.709], [5.336, 10.1, 6.07], [6.457, 1.451, 0.544], [5.398, 7.223, 5.402], [2.126, 2.049, 9.497], [3.15, 8.883, 9.239], [6.486, 6.591, 1.475], [6.814, 4.698, 6.44], [3.667, 7.934, 2.114], [2.202, 3.837, 6.992], [0.309, 7.721, 8.106], [8.525, 1.12, 3.042], [5.592, 7.06, 8.492], [9.96, 8.711, 4.705]], "B": [[3.862, 5.595, 1.093], [6.535, 2.378, 4.843], [2.804, 1.336, 5.38], [9.129, 1.845, 0.244], [0.822, 1.106, 3.585], [0.986, 5.376, 9.296], [0.652, 0.357, 1.336], [9.67, 4.639, 0.756], [5.793, 9.938, 8.449], [0.954, 0.415, 8.272]], "O": [[8.634, 8.749, 5.867], [3.608, 4.438, 0.395], [5.504, 7.966, 2.072], [0.223, 6.534, 9.484], [1.843, 5.251, 8.259], [2.998, 7.214, 3.648], [7.244, 1.723, 3.953], [5.787, 8.874, 4.765], [6.488, 6.331, 9.768], [9.858, 0.146, 3.841], [4.283, 5.915, 8.364], [9.835, 4.821, 2.096], [0.714, 4.286, 10.112], [7.64, 9.643, 2.702], [5.331, 0.727, 1.787], [2.134, 7.851, 8.22], [3.878, 7.688, 6.162], [10.036, 6.63, 6.723], [5.568, 3.828, 7.478], [8.458, 7.661, 8.316], [2.401, 4.362, 3.287], [7.236, 5.564, 2.804], [7.997, 5.945, 5.316], [1.584, 0.536, 2.365], [0.009, 9.58, 8.012], [0.386, 1.488, 0.514], [0.503, 3.632, 6.715], [6.595, 3.765, 4.932], [3.55, 0.18, 5.574], [3.809, 9.488, 3.227], [4.98, 5.736, 4.552], [5.581, 2.943, 0.048], [5.71, 1.697, 5.722], [8.099, 7.384, 1.093], [6.608, 0.243, 9.464], [3.146, 6.693, 0.955], [3.182, 9.164, 0.827], [6.598, 9.494, 7.262], [4.889, 8.661, 8.787], [3.177, 2.484, 6.073], [5.025, 5.515, 1.852], [10.052, 9.397, 1.176], [0.807, 1.767, 8.161], [8.343, 4.266, 7.191], [10.004, 4.828, 4.458], [9.419, 7.533, 3.462], [4.812, 0.715, 7.819], [1.38, 8.682, 5.339], [1.724, 1.422, 4.602], [3.275, 3.05, 8.399], [8.723, 2.37, 9.255], [6.379, 6.661, 6.879], [3.112, 1.926, 0.855], [8.53, 4.872, 0.123], [2.722, 5.262, 6.007], [8.188, 1.629, 1.27], [4.995, 3.184, 2.948], [0.031, 2.266, 3.144], [2.183, 0.232, 8.917], [8.568, 1.419, 6.706]]}}, "run_times": ["melt and quench on the learned potential PET-MAD-S 1.6 (with VASP's single points, to correct its pressure), 6 runs (100 atoms): 2,738 to 7,891 s each on 4 vCPUs (AMD EPYC, Intel Xeon).", "r²SCAN+rVV10 relaxation in VASP, 6 runs (100 atoms): 159 to 470 s each on 16 vCPUs (AMD EPYC, Intel Xeon).", "r²SCAN response to a field in VASP, 4 runs (100 atoms): 443 to 861 s each on 16 vCPUs (AMD EPYC, Intel Xeon).", "r²SCAN+rVV10 force constants in VASP, 4 runs (100 atoms): 328 to 614 s each on 16 vCPUs (AMD EPYC, Intel Xeon).", "r²SCAN+rVV10 elastic constants in VASP, 6 runs (100 atoms): 475 to 1,062 s each on 16 vCPUs (AMD EPYC, Intel Xeon).", "HSE06 levels in VASP, 4 runs (100 atoms): 133 to 149 s each on 16 vCPUs (AMD EPYC, Intel Xeon).", "r²SCAN optical spectrum in VASP, 4 runs (100 atoms): 400 to 545 s each on 16 vCPUs (AMD EPYC, Intel Xeon)."]}